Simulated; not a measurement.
{"formula": "MoTe2", "space_group": "R3m", "property": "point defect", "of": {"defect": "O on Te's site", "site": ["Te", "3a", 0, 0, 0.2494]}, "method": {"name": "r²SCAN+rVV10 supercell at one k-point, searched from several starting structures in PBEsol, corrected for its size, and set against HSE06's band edges", "program": "VASP 6.6.1, with our DFT code for the band edges and the permittivity, and pydefect 0.10.1 for the correction", "known_error": "This sort of defect wasn't checked systematically, but donors' levels deeper than 0.1 eV were 0.4 eV from measured ones on average, and anion vacancies' 0.6 eV; formation energies were 0.5 eV off for Schottky and Frenkel pairs, nearly all in halides, and a like calculation of neutral oxygen vacancies was 0.8 eV off."}, "notes": ["Charges from +2 to −2 were calculated, in a supercell of 48 atoms whose images lie 10.8 Å apart. There, at one mean-value k-point, away from Γ, VASP relaxed 13 defect structures with PBEsol, and then, with r²SCAN+rVV10, the best at each charge that the defect held. A relaxation stops, often at its first step in the second functional, once it is predicted to gain under 4 meV more in the first or 8 meV in the second, and that gain is counted. One that runs out of steps may have up to 50 meV left. The size correction (after Kumagai and Oba) uses a static permittivity of 9 to 20 by axis. Of two sites it is on the one that is lowest at a charge of 0, by 0.02 eV in PBEsol. Its other charges were started only there, and on another site its levels may differ.", "O₂ is taken as no richer than at 1000 K and 1 bar, and all else is at 0 K.", "The remaining notes are on the crystal's structure and ground state.", "Without spin–orbit coupling, a narrow gap in r²SCAN+rVV10 of a compound of Sb, Te, Hg or Tl can be too wide as well as too narrow."], "caution": "Some of these results are doubtful; see the notes after them.", "values": {"host_band_gap_eV": 1.25, "stable_charges": [0], "transition_levels": [], "formation_energy_with_fermi_level_at_valence_band_top_eV": {"0": 1.04, "-1": 2.29}, "formation_energy_with_fermi_level_in_mid_gap_eV": 1.04, "growth_for_these_energies": {"favours_the_defect": "most", "chemical_potentials_from_elements_at_0_K_eV": {"O": -3.12, "Te": -0.34}, "in_equilibrium_with": ["solid MoO₂ from the Materials Project"]}}, "structure": {"cell": {"a": 3.546, "c": 21.336}, "sites": [["Mo", "3a", 0, 0, 0], ["Te", "3a", 0, 0, 0.2494], ["Te", "3a", 0, 0, 0.4174]], "relaxed_in": "r²SCAN+rVV10", "starting_structure": "a calculated one from the Alexandria database"}, "ground_state": {"method": "r²SCAN+rVV10", "program": "our DFT code", "energy_above_hull_meV_per_atom": 0, "magnetic_order": "none"}, "notes_on_the_results": {"notes": ["Aligned by the mean electrostatic potential, HSE06's valence-band top lies 0.22 eV below r²SCAN+rVV10's, and its conduction-band bottom 0.12 eV above r²SCAN+rVV10's, whose gap is 0.91 eV with the supercell's settings. These values leave out spin–orbit coupling, which narrows the ground state's gap by 0.02 eV. Unless it is said below, a deep level stays put while those edges move, so its depth changes by that edge's shift.", "The defect is neutral at every Fermi level, with no level in the gap. No negative state was found to be stable in the gap (though −1 misses by under 0.01 eV).", "At a charge of 0, it has 3 Mo at 2.06 Å, where Te had 3 Mo at 2.72 Å, and lies 0.9 Å off the site.", "At a charge of −1, where it isn't stable, the last carriers may be the band's own, which only so small a cell holds near the defect. An electron that might trap itself beside it wasn't sought. Only the nearest neighbours are listed, so longer bonds may be left out."]}, "run_times": {"this_property": ["Our DFT code, r²SCAN single point, 2 runs (3 atoms): 6 s (196 k-points) and 7 s (578 k-points) on 4 vCPUs (AMD EPYC).", "Our DFT code, r²SCAN single point with band energies, 3 runs (3 atoms): from 7 s (196 k-points, bands at 95 k-points) to 7 s (256 k-points, bands at 4 k-points) on 4 vCPUs (AMD EPYC), summing to 21 s.", "Our DFT code, HSE06 single point with band energies (3 atoms, 256 k-points, bands at 4 k-points): 49 s on 16 vCPUs (AMD EPYC).", "Our DFT code, r²SCAN DFPT Γ-point phonons, permittivity and Born charges with their ground state (3 atoms, 338 k-points, further k-points of its own for the field's response): 42 s on 4 vCPUs (AMD EPYC).", "pydefect, finite-size charge corrections, 12 runs: 2 to 3 s each on 4 vCPUs (AMD EPYC), summing to 27 s.", "Its runs, timed or not, include those on the perfect crystal, and any on an element, but not those behind its hull of competing phases."]}}